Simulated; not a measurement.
{"material": "amorphous Ti₀.₈La₀.₂O₁.₉ on GaN", "family": "amorphous insulators on GaN and silicon carbide", "design": {"channel": "GaN", "host": "Ti", "guest": "La", "share": 0.2, "nitrogen": 0}, "what": "one periodic stack of amorphous Ti₀.₈La₀.₂O₁.₉ and GaN(0001), with two interfaces", "formula": "Ga120La8Ti32H18N120O85", "method": "Quenched from the melt with the learned potential PET-MAD, and partly relaxed in r²SCAN with the channel's inner planes held. The barriers use this stack's line-up, HSE06 edges for the channel, and dielectric-dependent PBE0 edges for the vibrating glass. The channel is two mirrored halves, whose backs are capped with hydrogen and face each other across a gap.", "check_against_measurements": {"summary": "Barriers for holes were compared with 18 photoemission values from three groups, mostly of simple oxides on GaN. A change of insulator within one group's values was 0.63 eV off, against 1.03 eV for predicting no change, but among the metal oxides alone it was hardly better than predicting no change. Barriers for electrons failed the same check (1.6 eV off, no better than no change), and oxynitrides, the interface's own dipole and the other properties are unchecked.", "properties": {"barrier for holes": {"bar": "missed, with an error in a change of 0.63 eV, where 0.5 was allowed and predicting no change gives 1.03", "least_change_taken_as_resolved": "0.65 eV"}}, "failed": {"barrier for electrons": "an error in a change of 1.63 eV, against a bar of 0.50 and 1.60 for predicting no change"}}, "known_limit": "Against 12 measured cases on GaN and SiC, ten of this method's conduction edges were within about 0.8 eV, as often high as low. MgO's was about 3 eV too low, and that of an oxide of Al and Ti 1.5 eV too high. So a change in the barrier for electrons between insulators was no better than predicting none.", "caveats": ["By our own rule, a cell is partly crystallised if its cations' strongest Bragg peak is over half a perfect crystal's. Glassy ones have 0.15 to 0.4 of it, and some lie between.", "The hybrid's gaps of these glasses can miss those of real films by about 2 eV either way. Silica's is 9.9 eV against a measured 8.9 (Afanas'ev and Stesmans, 2000), and MgO's barriers on GaN are 2.3 eV for holes and 0.1 for electrons, against a measured 1.2 and 2.8 (Supardan and colleagues, 2019)."], "against_photoemission": "This very pair wasn't compared. In the check's TiO₂ on GaN, the insulator's conduction edge over the channel's valence edge is 0.53 eV above one group's measured value, and the barrier for holes is 0.34 eV above one group's measured value. This design may miss by another amount.", "quench_ps": 13.8, "partly_crystallised": false, "strongest_bragg_peak_of_the_cations": 0.239, "barriers_ev": {"electrons": 0.648, "holes": 1.032}, "r2scan_gap_at_one_k_point_ev": 2.416, "largest_force_left_ev_angstrom": 0.388, "structure_from_learned_potential": {"lattice_angstrom": [[9.567, 5.524, 0.0], [-9.567, 5.524, 0.0], [0.0, 0.0, 46.404]], "sites_fractional": [["Ga", 0.9996, 0.5034, 0.6043], ["Ga", 0.1629, 0.8364, 0.6027], ["Ga", 0.0018, 0.0046, 0.6013], ["Ga", 0.1678, 0.3393, 0.6036], ["Ga", 0.3345, 0.672, 0.6076], ["Ga", 0.3333, 0.1726, 0.6036], ["Ga", 0.5017, 0.5052, 0.6047], ["Ga", 0.6701, 0.842, 0.6056], ["Ga", 0.5028, 0.0085, 0.6056], ["Ga", 0.6681, 0.3382, 0.6056], ["Ga", 0.8368, 0.6745, 0.6048], ["Ga", 0.8373, 0.1718, 0.6028], ["N", 0.1686, 0.6699, 0.5914], ["N", 0.3339, 0.0043, 0.5912], ["N", 0.1674, 0.1727, 0.5898], ["N", 0.3371, 0.5076, 0.5916], ["N", 0.5008, 0.8395, 0.5924], ["N", 0.5027, 0.3389, 0.5908], ["N", 0.6686, 0.6738, 0.5915], ["N", 0.8341, 0.0043, 0.5893], ["N", 0.6691, 0.173, 0.5914], ["N", 0.8328, 0.5053, 0.5912], ["N", 0.998, 0.8362, 0.5891], ["N", 0.0014, 0.3385, 0.5893], ["Ga", 0.1674, 0.6664, 0.5491], ["Ga", 0.3338, 0.0007, 0.5488], ["Ga", 0.167, 0.1678, 0.5481], ["Ga", 0.3342, 0.5016, 0.5492], ["Ga", 0.4999, 0.8338, 0.5497], ["Ga", 0.5009, 0.3345, 0.5488], ["Ga", 0.6672, 0.668, 0.5492], ["Ga", 0.8327, 0.0001, 0.548], ["Ga", 0.6668, 0.1676, 0.5489], ["Ga", 0.8332, 0.5005, 0.549], ["Ga", 0.9992, 0.8329, 0.5477], ["Ga", 0.0002, 0.3339, 0.5481], ["N", 0.0, 0.5, 0.5349], ["N", 0.1667, 0.8333, 0.5349], ["N", 0.0, 0.0, 0.5349], ["N", 0.1667, 0.3333, 0.5349], ["N", 0.3333, 0.6667, 0.5349], ["N", 0.3333, 0.1667, 0.5349], ["N", 0.5, 0.5, 0.5349], ["N", 0.6667, 0.8333, 0.5349], ["N", 0.5, 0.0, 0.5349], ["N", 0.6667, 0.3333, 0.5349], ["N", 0.8333, 0.6667, 0.5349], ["N", 0.8333, 0.1667, 0.5349], ["Ga", 0.0, 0.5, 0.4927], ["Ga", 0.1667, 0.8333, 0.4927], ["Ga", 0.0, 0.0, 0.4927], ["Ga", 0.1667, 0.3333, 0.4927], ["Ga", 0.3333, 0.6667, 0.4927], ["Ga", 0.3333, 0.1667, 0.4927], ["Ga", 0.5, 0.5, 0.4927], ["Ga", 0.6667, 0.8333, 0.4927], ["Ga", 0.5, 0.0, 0.4927], ["Ga", 0.6667, 0.3333, 0.4927], ["Ga", 0.8333, 0.6667, 0.4927], ["Ga", 0.8333, 0.1667, 0.4927], ["N", 0.1667, 0.6667, 0.4789], ["N", 0.3333, 1.0, 0.4789], ["N", 0.1667, 0.1667, 0.4789], ["N", 0.3333, 0.5, 0.4789], ["N", 0.5, 0.8333, 0.4789], ["N", 0.5, 0.3333, 0.4789], ["N", 0.6667, 0.6667, 0.4789], ["N", 0.8333, 1.0, 0.4789], ["N", 0.6667, 0.1667, 0.4789], ["N", 0.8333, 0.5, 0.4789], ["N", 0.0, 0.8333, 0.4789], ["N", 1.0, 0.3333, 0.4789], ["Ga", 0.1667, 0.6667, 0.4367], ["Ga", 0.3333, 1.0, 0.4367], ["Ga", 0.1667, 0.1667, 0.4367], ["Ga", 0.3333, 0.5, 0.4367], ["Ga", 0.5, 0.8333, 0.4367], ["Ga", 0.5, 0.3333, 0.4367], ["Ga", 0.6667, 0.6667, 0.4367], ["Ga", 0.8333, 1.0, 0.4367], ["Ga", 0.6667, 0.1667, 0.4367], ["Ga", 0.8333, 0.5, 0.4367], ["Ga", 0.0, 0.8333, 0.4367], ["Ga", 1.0, 0.3333, 0.4367], ["N", 0.0, 0.5, 0.4229], ["N", 0.1667, 0.8333, 0.4229], ["N", 0.0, 0.0, 0.4229], ["N", 0.1667, 0.3333, 0.4229], ["N", 0.3333, 0.6667, 0.4229], ["N", 0.3333, 0.1667, 0.4229], ["N", 0.5, 0.5, 0.4229], ["N", 0.6667, 0.8333, 0.4229], ["N", 0.5, 0.0, 0.4229], ["N", 0.6667, 0.3333, 0.4229], ["N", 0.8333, 0.6667, 0.4229], ["N", 0.8333, 0.1667, 0.4229], ["Ga", 0.0, 0.5, 0.3808], ["Ga", 0.1667, 0.8333, 0.3808], ["Ga", 0.0, 0.0, 0.3808], ["Ga", 0.1667, 0.3333, 0.3808], ["Ga", 0.3333, 0.6667, 0.3808], ["Ga", 0.3333, 0.1667, 0.3808], ["Ga", 0.5, 0.5, 0.3808], ["Ga", 0.6667, 0.8333, 0.3808], ["Ga", 0.5, 0.0, 0.3808], ["Ga", 0.6667, 0.3333, 0.3808], ["Ga", 0.8333, 0.6667, 0.3808], ["Ga", 0.8333, 0.1667, 0.3808], ["N", 0.1667, 0.6667, 0.367], ["N", 0.3333, 1.0, 0.367], ["N", 0.1667, 0.1667, 0.367], ["N", 0.3333, 0.5, 0.367], ["N", 0.5, 0.8333, 0.367], ["N", 0.5, 0.3333, 0.367], ["N", 0.6667, 0.6667, 0.367], ["N", 0.8333, 1.0, 0.367], ["N", 0.6667, 0.1667, 0.367], ["N", 0.8333, 0.5, 0.367], ["N", 0.0, 0.8333, 0.367], ["N", 1.0, 0.3333, 0.367], ["H", 0.3333, 1.0, 0.345], ["H", 0.1667, 0.1667, 0.345], ["H", 0.3333, 0.5, 0.345], ["H", 0.5, 0.8333, 0.345], ["H", 0.6667, 0.6667, 0.345], ["H", 0.6667, 0.1667, 0.345], ["H", 0.8333, 0.5, 0.345], ["H", 0.0, 0.8333, 0.345], ["H", 1.0, 0.3333, 0.345], ["Ga", 0.0057, 0.496, 0.9982], ["Ga", 0.166, 0.8335, 0.0012], ["Ga", 0.9971, 0.9972, 0.0], ["Ga", 0.1693, 0.3317, 0.9992], ["Ga", 0.3308, 0.6638, 0.0037], ["Ga", 0.3327, 0.1676, 0.9998], ["Ga", 0.4966, 0.4951, 0.9984], ["Ga", 0.6616, 0.8272, 0.9999], ["Ga", 0.5008, 0.9975, 0.0019], ["Ga", 0.6659, 0.3316, 0.0019], ["Ga", 0.8322, 0.662, 0.0006], ["Ga", 0.8349, 0.16, 0.9994], ["N", 0.1636, 0.6662, 0.0143], ["N", 0.3338, 0.0014, 0.0136], ["N", 0.1645, 0.1642, 0.0136], ["N", 0.3343, 0.4971, 0.0143], ["N", 0.4988, 0.83, 0.0155], ["N", 0.4974, 0.331, 0.0142], ["N", 0.6633, 0.6605, 0.0132], ["N", 0.8297, 0.9916, 0.0139], ["N", 0.6689, 0.1653, 0.014], ["N", 0.8389, 0.4975, 0.0134], ["N", 0.997, 0.8304, 0.014], ["N", 0.0022, 0.3299, 0.0132], ["Ga", 0.1653, 0.6663, 0.0563], ["Ga", 0.3336, 0.0007, 0.056], ["Ga", 0.1663, 0.1667, 0.0557], ["Ga", 0.3339, 0.4988, 0.0562], ["Ga", 0.5006, 0.8332, 0.0568], ["Ga", 0.4993, 0.3333, 0.056], ["Ga", 0.6658, 0.6656, 0.0555], ["Ga", 0.8328, 0.9988, 0.0558], ["Ga", 0.6676, 0.1667, 0.056], ["Ga", 0.8351, 0.5, 0.0557], ["Ga", 0.9993, 0.8331, 0.056], ["Ga", 0.0005, 0.3331, 0.0553], ["N", 0.0, 0.5, 0.0698], ["N", 0.1667, 0.8333, 0.0698], ["N", 0.0, 0.0, 0.0698], ["N", 0.1667, 0.3333, 0.0698], ["N", 0.3333, 0.6667, 0.0698], ["N", 0.3333, 0.1667, 0.0698], ["N", 0.5, 0.5, 0.0698], ["N", 0.6667, 0.8333, 0.0698], ["N", 0.5, 0.0, 0.0698], ["N", 0.6667, 0.3333, 0.0698], ["N", 0.8333, 0.6667, 0.0698], ["N", 0.8333, 0.1667, 0.0698], ["Ga", 0.0, 0.5, 0.1119], ["Ga", 0.1667, 0.8333, 0.1119], ["Ga", 0.0, 0.0, 0.1119], ["Ga", 0.1667, 0.3333, 0.1119], ["Ga", 0.3333, 0.6667, 0.1119], ["Ga", 0.3333, 0.1667, 0.1119], ["Ga", 0.5, 0.5, 0.1119], ["Ga", 0.6667, 0.8333, 0.1119], ["Ga", 0.5, 0.0, 0.1119], ["Ga", 0.6667, 0.3333, 0.1119], ["Ga", 0.8333, 0.6667, 0.1119], ["Ga", 0.8333, 0.1667, 0.1119], ["N", 0.1667, 0.6667, 0.1257], ["N", 0.3333, 1.0, 0.1257], ["N", 0.1667, 0.1667, 0.1257], ["N", 0.3333, 0.5, 0.1257], ["N", 0.5, 0.8333, 0.1257], ["N", 0.5, 0.3333, 0.1257], ["N", 0.6667, 0.6667, 0.1257], ["N", 0.8333, 1.0, 0.1257], ["N", 0.6667, 0.1667, 0.1257], ["N", 0.8333, 0.5, 0.1257], ["N", 0.0, 0.8333, 0.1257], ["N", 1.0, 0.3333, 0.1257], ["Ga", 0.1667, 0.6667, 0.1679], ["Ga", 0.3333, 1.0, 0.1679], ["Ga", 0.1667, 0.1667, 0.1679], ["Ga", 0.3333, 0.5, 0.1679], ["Ga", 0.5, 0.8333, 0.1679], ["Ga", 0.5, 0.3333, 0.1679], ["Ga", 0.6667, 0.6667, 0.1679], ["Ga", 0.8333, 1.0, 0.1679], ["Ga", 0.6667, 0.1667, 0.1679], ["Ga", 0.8333, 0.5, 0.1679], ["Ga", 0.0, 0.8333, 0.1679], ["Ga", 1.0, 0.3333, 0.1679], ["N", 0.0, 0.5, 0.1817], ["N", 0.1667, 0.8333, 0.1817], ["N", 0.0, 0.0, 0.1817], ["N", 0.1667, 0.3333, 0.1817], ["N", 0.3333, 0.6667, 0.1817], ["N", 0.3333, 0.1667, 0.1817], ["N", 0.5, 0.5, 0.1817], ["N", 0.6667, 0.8333, 0.1817], ["N", 0.5, 0.0, 0.1817], ["N", 0.6667, 0.3333, 0.1817], ["N", 0.8333, 0.6667, 0.1817], ["N", 0.8333, 0.1667, 0.1817], ["Ga", 0.0, 0.5, 0.2239], ["Ga", 0.1667, 0.8333, 0.2239], ["Ga", 0.0, 0.0, 0.2239], ["Ga", 0.1667, 0.3333, 0.2239], ["Ga", 0.3333, 0.6667, 0.2239], ["Ga", 0.3333, 0.1667, 0.2239], ["Ga", 0.5, 0.5, 0.2239], ["Ga", 0.6667, 0.8333, 0.2239], ["Ga", 0.5, 0.0, 0.2239], ["Ga", 0.6667, 0.3333, 0.2239], ["Ga", 0.8333, 0.6667, 0.2239], ["Ga", 0.8333, 0.1667, 0.2239], ["N", 0.1667, 0.6667, 0.2377], ["N", 0.3333, 1.0, 0.2377], ["N", 0.1667, 0.1667, 0.2377], ["N", 0.3333, 0.5, 0.2377], ["N", 0.5, 0.8333, 0.2377], ["N", 0.5, 0.3333, 0.2377], ["N", 0.6667, 0.6667, 0.2377], ["N", 0.8333, 1.0, 0.2377], ["N", 0.6667, 0.1667, 0.2377], ["N", 0.8333, 0.5, 0.2377], ["N", 0.0, 0.8333, 0.2377], ["N", 1.0, 0.3333, 0.2377], ["H", 0.3333, 1.0, 0.2596], ["H", 0.1667, 0.1667, 0.2596], ["H", 0.3333, 0.5, 0.2596], ["H", 0.5, 0.8333, 0.2596], ["H", 0.6667, 0.6667, 0.2596], ["H", 0.6667, 0.1667, 0.2596], ["H", 0.8333, 0.5, 0.2596], ["H", 0.0, 0.8333, 0.2596], ["H", 1.0, 0.3333, 0.2596], ["O", 0.6673, 0.311, 0.8713], ["O", 0.6597, 0.3478, 0.6465], ["O", 0.1261, 0.1887, 0.747], ["O", 0.5056, 0.1161, 0.9109], ["O", 0.8354, 0.6724, 0.646], ["Ti", 0.2647, 0.2251, 0.8214], ["O", 0.3903, 0.6256, 0.9161], ["O", 0.3419, 0.8819, 0.8131], ["O", 0.3291, 0.7286, 0.7143], ["Ti", 0.3406, 0.3166, 0.9313], ["Ti", 0.2105, 0.5059, 0.9383], ["Ti", 0.3038, 0.1839, 0.679], ["O", 0.9403, 0.6117, 0.8731], ["O", 0.363, 0.9221, 0.7522], ["Ti", 0.4739, 0.2065, 0.8815], ["O", 0.2188, 0.3565, 0.9064], ["Ti", 0.0406, 0.3617, 0.8184], ["La", 0.3914, 0.5717, 0.6838], ["Ti", 0.5597, 0.4475, 0.8204], ["O", 0.1801, 0.0039, 0.6853], ["O", 0.6701, 0.5557, 0.8508], ["Ti", 0.4434, 0.9366, 0.8936], ["O", 0.157, 0.8546, 0.9614], ["O", 0.5851, 0.9131, 0.9122], ["O", 0.7758, 0.269, 0.6911], ["O", 0.4053, 0.036, 0.8624], ["O", 0.529, 0.0094, 0.7016], ["Ti", 0.831, 0.3171, 0.7285], ["O", 0.8648, 0.1723, 0.6424], ["Ti", 0.7593, 0.8598, 0.7222], ["O", 0.2613, 0.0972, 0.797], ["O", 0.4376, 0.2893, 0.843], ["O", 0.1121, 0.78, 0.7837], ["O", 0.2662, 0.4736, 0.7451], ["O", 0.8597, 0.9708, 0.7905], ["Ti", 0.7331, 0.2704, 0.7955], ["O", 0.0483, 0.4996, 0.9586], ["O", 0.8133, 0.6422, 0.9608], ["O", 0.3858, 0.3995, 0.8019], ["O", 0.6263, 0.8015, 0.9603], ["O", 0.984, 0.1762, 0.6881], ["O", 0.654, 0.5416, 0.6974], ["Ti", 0.4767, 0.8176, 0.9444], ["O", 0.9326, 0.1958, 0.8453], ["Ti", 0.2728, 0.9384, 0.7833], ["La", 0.7264, 0.2085, 0.9333], ["Ti", 0.109, 0.2909, 0.7136], ["O", 0.5041, 0.0427, 0.6452], ["O", 0.1308, 0.8308, 0.6414], ["O", 0.8737, 0.8839, 0.6908], ["O", 0.3552, 0.7705, 0.8645], ["O", 0.8789, 0.2298, 0.7893], ["Ti", 0.789, 0.2236, 0.8595], ["O", 0.7034, 0.8858, 0.6444], ["O", 0.7401, 0.7436, 0.7523], ["O", 0.6328, 0.6501, 0.8057], ["Ti", 0.8651, 0.0113, 0.6608], ["Ti", 0.6708, 0.4951, 0.9407], ["O", 0.5916, 0.8454, 0.8225], ["O", 0.149, 0.4404, 0.853], ["O", 0.6929, 0.2595, 0.7555], ["O", 0.3182, 0.8358, 0.9191], ["Ti", 0.3101, 0.5933, 0.8802], ["O", 0.4473, 0.5853, 0.8595], ["O", 0.3249, 0.2031, 0.6418], ["O", 0.4786, 0.217, 0.691], ["Ti", 0.6756, 0.5173, 0.661], ["Ti", 0.9508, 0.1332, 0.769], ["La", 0.7955, 0.8694, 0.9199], ["Ti", 0.4839, 0.8806, 0.7302], ["O", 0.7388, 0.8247, 0.8712], ["O", 0.8394, 0.1414, 0.961], ["O", 0.3215, 0.6612, 0.9639], ["O", 0.5086, 0.9751, 0.963], ["O", 0.1616, 0.3664, 0.6425], ["O", 0.1042, 0.8993, 0.8531], ["O", 0.8342, 0.0351, 0.7378], ["Ti", 0.2916, 0.3481, 0.7639], ["O", 0.0373, 0.8815, 0.9117], ["O", 0.1255, 0.2633, 0.7993], ["O", 0.1621, 0.1808, 0.8553], ["O", 0.8552, 0.3636, 0.8287], ["O", 0.0094, 0.9965, 0.9598], ["O", 0.496, 0.3601, 0.9095], ["Ti", 0.7611, 0.5162, 0.8818], ["O", 0.0497, 0.7385, 0.6941], ["O", 0.6393, 0.0456, 0.8638], ["O", 0.215, 0.3618, 0.9597], ["O", 0.3058, 0.1692, 0.9591], ["La", 0.1185, 0.709, 0.8353], ["O", 0.588, 0.7956, 0.7079], ["Ti", 0.5961, 0.1716, 0.6748], ["O", 0.6635, 0.4037, 0.7976], ["La", 0.6736, 0.4997, 0.7466], ["O", 0.8942, 0.2692, 0.8927], ["O", 0.5737, 0.857, 0.763], ["O", 0.9856, 0.3141, 0.7413], ["La", 0.1331, 0.5976, 0.7481], ["O", 0.9815, 0.0756, 0.894], ["O", 0.7237, 0.6245, 0.9082], ["Ti", 0.0115, 0.3497, 0.6611], ["Ti", 0.1546, 0.9959, 0.942], ["O", 0.2606, 0.1235, 0.9058], ["O", 0.5262, 0.5237, 0.6451], ["O", 0.1022, 0.5239, 0.7989], ["Ti", 0.1098, 0.0163, 0.8793], ["O", 0.9774, 0.4716, 0.6432], ["O", 0.7945, 0.4512, 0.9181], ["O", 0.1199, 0.4499, 0.6948], ["O", 0.6575, 0.3407, 0.9627], ["La", 0.0304, 0.6595, 0.9245], ["Ti", 0.0091, 0.8323, 0.6709], ["Ti", 0.5123, 0.9516, 0.8329], ["O", 0.9931, 0.9922, 0.6413], ["La", 0.2983, 0.849, 0.6738], ["O", 0.277, 0.3227, 0.6957], ["Ti", 0.0537, 0.2542, 0.8792], ["Ti", 0.6212, 0.7096, 0.8469], ["O", 0.4939, 0.4637, 0.9579], ["Ti", 0.6833, 0.8203, 0.7858], ["O", 0.894, 0.4991, 0.7343], ["O", 0.1407, 0.5459, 0.9047], ["O", 0.441, 0.3622, 0.7477], ["O", 0.344, 0.6901, 0.6476], ["O", 0.6028, 0.1134, 0.8113]]}, "structure_after_r2scan": {"lattice_angstrom": [[9.567, 5.524, 0.0], [-9.567, 5.524, 0.0], [0.0, 0.0, 46.404]], "sites_fractional": [["Ga", 0.9986, 0.4998, 0.6045], ["Ga", 0.1617, 0.833, 0.6027], ["Ga", 0.001, 0.0012, 0.6016], ["Ga", 0.1676, 0.3369, 0.6038], ["Ga", 0.3339, 0.6687, 0.607], ["Ga", 0.3327, 0.1693, 0.6038], ["Ga", 0.5015, 0.5021, 0.6043], ["Ga", 0.669, 0.8389, 0.6053], ["Ga", 0.5009, 0.0044, 0.6055], ["Ga", 0.6669, 0.3342, 0.606], ["Ga", 0.8354, 0.6706, 0.6049], ["Ga", 0.8372, 0.168, 0.6027], ["N", 0.1672, 0.6666, 0.5913], ["N", 0.3326, 0.0011, 0.5911], ["N", 0.1669, 0.17, 0.5901], ["N", 0.3365, 0.5044, 0.5914], ["N", 0.5002, 0.8368, 0.5921], ["N", 0.5018, 0.3353, 0.5908], ["N", 0.6682, 0.6711, 0.5915], ["N", 0.8339, 0.001, 0.5892], ["N", 0.6684, 0.1696, 0.5916], ["N", 0.8319, 0.5018, 0.5914], ["N", 0.9969, 0.8329, 0.5892], ["N", 0.0013, 0.3359, 0.5894], ["Ga", 0.167, 0.666, 0.5491], ["Ga", 0.3336, 0.0003, 0.5489], ["Ga", 0.1669, 0.1676, 0.5483], ["Ga", 0.334, 0.5012, 0.5491], ["Ga", 0.4999, 0.8336, 0.5496], ["Ga", 0.5008, 0.3339, 0.5489], ["Ga", 0.6673, 0.6678, 0.5492], ["Ga", 0.8329, 0.9998, 0.548], ["Ga", 0.6667, 0.1673, 0.5491], ["Ga", 0.833, 0.5001, 0.5492], ["Ga", 0.999, 0.8326, 0.5478], ["Ga", 0.0003, 0.3338, 0.5482], ["N", 0.0, 0.5, 0.5349], ["N", 0.1667, 0.8333, 0.5349], ["N", 0.0, 0.0, 0.5349], ["N", 0.1667, 0.3333, 0.5349], ["N", 0.3333, 0.6667, 0.5349], ["N", 0.3333, 0.1667, 0.5349], ["N", 0.5, 0.5, 0.5349], ["N", 0.6667, 0.8333, 0.5349], ["N", 0.5, 0.0, 0.5349], ["N", 0.6667, 0.3333, 0.5349], ["N", 0.8333, 0.6667, 0.5349], ["N", 0.8333, 0.1667, 0.5349], ["Ga", 0.0, 0.5, 0.4927], ["Ga", 0.1667, 0.8333, 0.4927], ["Ga", 0.0, 0.0, 0.4927], ["Ga", 0.1667, 0.3333, 0.4927], ["Ga", 0.3333, 0.6667, 0.4927], ["Ga", 0.3333, 0.1667, 0.4927], ["Ga", 0.5, 0.5, 0.4927], ["Ga", 0.6667, 0.8333, 0.4927], ["Ga", 0.5, 0.0, 0.4927], ["Ga", 0.6667, 0.3333, 0.4927], ["Ga", 0.8333, 0.6667, 0.4927], ["Ga", 0.8333, 0.1667, 0.4927], ["N", 0.1667, 0.6667, 0.4789], ["N", 0.3333, 1.0, 0.4789], ["N", 0.1667, 0.1667, 0.4789], ["N", 0.3333, 0.5, 0.4789], ["N", 0.5, 0.8333, 0.4789], ["N", 0.5, 0.3333, 0.4789], ["N", 0.6667, 0.6667, 0.4789], ["N", 0.8333, 1.0, 0.4789], ["N", 0.6667, 0.1667, 0.4789], ["N", 0.8333, 0.5, 0.4789], ["N", 0.0, 0.8333, 0.4789], ["N", 1.0, 0.3333, 0.4789], ["Ga", 0.1667, 0.6667, 0.4367], ["Ga", 0.3333, 1.0, 0.4367], ["Ga", 0.1667, 0.1667, 0.4367], ["Ga", 0.3333, 0.5, 0.4367], ["Ga", 0.5, 0.8333, 0.4367], ["Ga", 0.5, 0.3333, 0.4367], ["Ga", 0.6667, 0.6667, 0.4367], ["Ga", 0.8333, 1.0, 0.4367], ["Ga", 0.6667, 0.1667, 0.4367], ["Ga", 0.8333, 0.5, 0.4367], ["Ga", 0.0, 0.8333, 0.4367], ["Ga", 1.0, 0.3333, 0.4367], ["N", 0.0, 0.5, 0.4229], ["N", 0.1667, 0.8333, 0.4229], ["N", 0.0, 0.0, 0.4229], ["N", 0.1667, 0.3333, 0.4229], ["N", 0.3333, 0.6667, 0.4229], ["N", 0.3333, 0.1667, 0.4229], ["N", 0.5, 0.5, 0.4229], ["N", 0.6667, 0.8333, 0.4229], ["N", 0.5, 0.0, 0.4229], ["N", 0.6667, 0.3333, 0.4229], ["N", 0.8333, 0.6667, 0.4229], ["N", 0.8333, 0.1667, 0.4229], ["Ga", 0.0, 0.5, 0.3808], ["Ga", 0.1667, 0.8333, 0.3808], ["Ga", 0.0, 0.0, 0.3808], ["Ga", 0.1667, 0.3333, 0.3808], ["Ga", 0.3333, 0.6667, 0.3808], ["Ga", 0.3333, 0.1667, 0.3808], ["Ga", 0.5, 0.5, 0.3808], ["Ga", 0.6667, 0.8333, 0.3808], ["Ga", 0.5, 0.0, 0.3808], ["Ga", 0.6667, 0.3333, 0.3808], ["Ga", 0.8333, 0.6667, 0.3808], ["Ga", 0.8333, 0.1667, 0.3808], ["N", 0.1667, 0.6667, 0.367], ["N", 0.3333, 1.0, 0.367], ["N", 0.1667, 0.1667, 0.367], ["N", 0.3333, 0.5, 0.367], ["N", 0.5, 0.8333, 0.367], ["N", 0.5, 0.3333, 0.367], ["N", 0.6667, 0.6667, 0.367], ["N", 0.8333, 1.0, 0.367], ["N", 0.6667, 0.1667, 0.367], ["N", 0.8333, 0.5, 0.367], ["N", 0.0, 0.8333, 0.367], ["N", 1.0, 0.3333, 0.367], ["H", 0.3333, 1.0, 0.345], ["H", 0.1667, 0.1667, 0.345], ["H", 0.3333, 0.5, 0.345], ["H", 0.5, 0.8333, 0.345], ["H", 0.6667, 0.6667, 0.345], ["H", 0.6667, 0.1667, 0.345], ["H", 0.8333, 0.5, 0.345], ["H", 0.0, 0.8333, 0.345], ["H", 1.0, 0.3333, 0.345], ["Ga", 0.005, 0.4996, 0.9998], ["Ga", 0.1669, 0.8351, 1.0], ["Ga", 0.9968, 0.9972, 0.9989], ["Ga", 0.1663, 0.3314, 0.999], ["Ga", 0.3333, 0.6651, 0.0051], ["Ga", 0.3308, 0.1687, 0.997], ["Ga", 0.4982, 0.4962, 0.9991], ["Ga", 0.6651, 0.8296, 0.0008], ["Ga", 0.5024, 0.0014, 0.0027], ["Ga", 0.6652, 0.3305, 0.002], ["Ga", 0.8318, 0.662, 0.9998], ["Ga", 0.8355, 0.1639, 0.9997], ["N", 0.1666, 0.6698, 0.0146], ["N", 0.3335, 0.0038, 0.0129], ["N", 0.164, 0.1646, 0.0128], ["N", 0.3336, 0.4958, 0.0144], ["N", 0.5011, 0.8331, 0.0157], ["N", 0.4956, 0.3296, 0.0138], ["N", 0.6647, 0.6614, 0.0135], ["N", 0.8323, 0.9952, 0.0139], ["N", 0.6698, 0.1668, 0.0148], ["N", 0.837, 0.4982, 0.0136], ["N", 0.9974, 0.8304, 0.0133], ["N", 0.003, 0.3334, 0.0137], ["Ga", 0.1656, 0.6673, 0.0564], ["Ga", 0.3331, 0.0013, 0.0555], ["Ga", 0.1664, 0.1665, 0.0551], ["Ga", 0.3335, 0.4981, 0.0562], ["Ga", 0.5011, 0.8339, 0.057], ["Ga", 0.4984, 0.3323, 0.0557], ["Ga", 0.6662, 0.6656, 0.0557], ["Ga", 0.8336, 0.9995, 0.0557], ["Ga", 0.6679, 0.1671, 0.0564], ["Ga", 0.8344, 0.5002, 0.0558], ["Ga", 0.9992, 0.8331, 0.0555], ["Ga", 0.0007, 0.3334, 0.0556], ["N", 0.0, 0.5, 0.0698], ["N", 0.1667, 0.8333, 0.0698], ["N", 0.0, 0.0, 0.0698], ["N", 0.1667, 0.3333, 0.0698], ["N", 0.3333, 0.6667, 0.0698], ["N", 0.3333, 0.1667, 0.0698], ["N", 0.5, 0.5, 0.0698], ["N", 0.6667, 0.8333, 0.0698], ["N", 0.5, 0.0, 0.0698], ["N", 0.6667, 0.3333, 0.0698], ["N", 0.8333, 0.6667, 0.0698], ["N", 0.8333, 0.1667, 0.0698], ["Ga", 0.0, 0.5, 0.1119], ["Ga", 0.1667, 0.8333, 0.1119], ["Ga", 0.0, 0.0, 0.1119], ["Ga", 0.1667, 0.3333, 0.1119], ["Ga", 0.3333, 0.6667, 0.1119], ["Ga", 0.3333, 0.1667, 0.1119], ["Ga", 0.5, 0.5, 0.1119], ["Ga", 0.6667, 0.8333, 0.1119], ["Ga", 0.5, 0.0, 0.1119], ["Ga", 0.6667, 0.3333, 0.1119], ["Ga", 0.8333, 0.6667, 0.1119], ["Ga", 0.8333, 0.1667, 0.1119], ["N", 0.1667, 0.6667, 0.1257], ["N", 0.3333, 1.0, 0.1257], ["N", 0.1667, 0.1667, 0.1257], ["N", 0.3333, 0.5, 0.1257], ["N", 0.5, 0.8333, 0.1257], ["N", 0.5, 0.3333, 0.1257], ["N", 0.6667, 0.6667, 0.1257], ["N", 0.8333, 1.0, 0.1257], ["N", 0.6667, 0.1667, 0.1257], ["N", 0.8333, 0.5, 0.1257], ["N", 0.0, 0.8333, 0.1257], ["N", 1.0, 0.3333, 0.1257], ["Ga", 0.1667, 0.6667, 0.1679], ["Ga", 0.3333, 1.0, 0.1679], ["Ga", 0.1667, 0.1667, 0.1679], ["Ga", 0.3333, 0.5, 0.1679], ["Ga", 0.5, 0.8333, 0.1679], ["Ga", 0.5, 0.3333, 0.1679], ["Ga", 0.6667, 0.6667, 0.1679], ["Ga", 0.8333, 1.0, 0.1679], ["Ga", 0.6667, 0.1667, 0.1679], ["Ga", 0.8333, 0.5, 0.1679], ["Ga", 0.0, 0.8333, 0.1679], ["Ga", 1.0, 0.3333, 0.1679], ["N", 0.0, 0.5, 0.1817], ["N", 0.1667, 0.8333, 0.1817], ["N", 0.0, 0.0, 0.1817], ["N", 0.1667, 0.3333, 0.1817], ["N", 0.3333, 0.6667, 0.1817], ["N", 0.3333, 0.1667, 0.1817], ["N", 0.5, 0.5, 0.1817], ["N", 0.6667, 0.8333, 0.1817], ["N", 0.5, 0.0, 0.1817], ["N", 0.6667, 0.3333, 0.1817], ["N", 0.8333, 0.6667, 0.1817], ["N", 0.8333, 0.1667, 0.1817], ["Ga", 0.0, 0.5, 0.2239], ["Ga", 0.1667, 0.8333, 0.2239], ["Ga", 0.0, 0.0, 0.2239], ["Ga", 0.1667, 0.3333, 0.2239], ["Ga", 0.3333, 0.6667, 0.2239], ["Ga", 0.3333, 0.1667, 0.2239], ["Ga", 0.5, 0.5, 0.2239], ["Ga", 0.6667, 0.8333, 0.2239], ["Ga", 0.5, 0.0, 0.2239], ["Ga", 0.6667, 0.3333, 0.2239], ["Ga", 0.8333, 0.6667, 0.2239], ["Ga", 0.8333, 0.1667, 0.2239], ["N", 0.1667, 0.6667, 0.2377], ["N", 0.3333, 1.0, 0.2377], ["N", 0.1667, 0.1667, 0.2377], ["N", 0.3333, 0.5, 0.2377], ["N", 0.5, 0.8333, 0.2377], ["N", 0.5, 0.3333, 0.2377], ["N", 0.6667, 0.6667, 0.2377], ["N", 0.8333, 1.0, 0.2377], ["N", 0.6667, 0.1667, 0.2377], ["N", 0.8333, 0.5, 0.2377], ["N", 0.0, 0.8333, 0.2377], ["N", 1.0, 0.3333, 0.2377], ["H", 0.3333, 1.0, 0.2596], ["H", 0.1667, 0.1667, 0.2596], ["H", 0.3333, 0.5, 0.2596], ["H", 0.5, 0.8333, 0.2596], ["H", 0.6667, 0.6667, 0.2596], ["H", 0.6667, 0.1667, 0.2596], ["H", 0.8333, 0.5, 0.2596], ["H", 0.0, 0.8333, 0.2596], ["H", 1.0, 0.3333, 0.2596], ["O", 0.6498, 0.2737, 0.8719], ["O", 0.6556, 0.3388, 0.6466], ["O", 0.1118, 0.1605, 0.7455], ["O", 0.4857, 0.0741, 0.9095], ["O", 0.8313, 0.6629, 0.6459], ["Ti", 0.2439, 0.182, 0.8202], ["O", 0.3695, 0.5313, 0.9188], ["O", 0.3231, 0.8401, 0.8124], ["O", 0.3204, 0.7046, 0.7127], ["Ti", 0.3517, 0.3524, 0.9295], ["Ti", 0.2085, 0.5174, 0.9424], ["Ti", 0.3017, 0.1683, 0.6797], ["O", 0.9212, 0.566, 0.8713], ["O", 0.344, 0.8844, 0.7518], ["Ti", 0.4409, 0.1533, 0.8812], ["O", 0.2019, 0.3144, 0.8963], ["Ti", 0.0161, 0.3195, 0.8157], ["La", 0.3815, 0.5523, 0.6821], ["Ti", 0.5377, 0.4087, 0.8201], ["O", 0.1766, 0.9887, 0.6858], ["O", 0.6459, 0.5155, 0.8508], ["Ti", 0.4341, 0.8893, 0.8915], ["O", 0.1636, 0.8579, 0.96], ["O", 0.585, 0.8899, 0.9129], ["O", 0.7683, 0.2472, 0.6902], ["O", 0.3959, 0.9962, 0.8603], ["O", 0.5183, 0.9888, 0.7018], ["Ti", 0.8178, 0.2884, 0.7283], ["O", 0.8665, 0.1635, 0.6419], ["Ti", 0.7475, 0.8299, 0.7211], ["O", 0.2412, 0.0574, 0.7953], ["O", 0.4137, 0.2476, 0.8423], ["O", 0.094, 0.7374, 0.7827], ["O", 0.2534, 0.445, 0.7448], ["O", 0.8448, 0.9355, 0.7892], ["Ti", 0.7116, 0.2344, 0.7945], ["O", 0.0543, 0.5199, 0.9607], ["O", 0.8087, 0.6325, 0.96], ["O", 0.3637, 0.3627, 0.8023], ["O", 0.6356, 0.8071, 0.9615], ["O", 0.9756, 0.1595, 0.688], ["O", 0.6442, 0.5295, 0.6974], ["Ti", 0.4864, 0.8295, 0.947], ["O", 0.9085, 0.1558, 0.8431], ["Ti", 0.2517, 0.8966, 0.7828], ["La", 0.7135, 0.1898, 0.9314], ["Ti", 0.1019, 0.272, 0.7137], ["O", 0.4969, 0.0297, 0.6452], ["O", 0.126, 0.8189, 0.6414], ["O", 0.8676, 0.8655, 0.69], ["O", 0.3453, 0.7374, 0.8657], ["O", 0.8574, 0.1917, 0.7876], ["Ti", 0.7668, 0.187, 0.858], ["O", 0.6995, 0.8793, 0.6442], ["O", 0.7251, 0.7114, 0.7513], ["O", 0.6163, 0.6127, 0.8049], ["Ti", 0.8618, 0.9996, 0.661], ["Ti", 0.6665, 0.479, 0.9408], ["O", 0.5743, 0.807, 0.8215], ["O", 0.1258, 0.408, 0.851], ["O", 0.6757, 0.2259, 0.7544], ["O", 0.3272, 0.8, 0.9217], ["Ti", 0.2721, 0.5041, 0.8808], ["O", 0.427, 0.5503, 0.8595], ["O", 0.3234, 0.1873, 0.6424], ["O", 0.4774, 0.205, 0.6923], ["Ti", 0.6717, 0.507, 0.661], ["Ti", 0.9343, 0.0979, 0.768], ["La", 0.7831, 0.8344, 0.9195], ["Ti", 0.4735, 0.8534, 0.7297], ["O", 0.7229, 0.7879, 0.8699], ["O", 0.844, 0.1593, 0.9614], ["O", 0.3411, 0.6642, 0.9654], ["O", 0.5196, 0.9889, 0.9635], ["O", 0.1625, 0.3601, 0.643], ["O", 0.0916, 0.8458, 0.8536], ["O", 0.8186, 0.0049, 0.7365], ["Ti", 0.2753, 0.3168, 0.7637], ["O", 0.0204, 0.8544, 0.912], ["O", 0.1045, 0.2254, 0.7977], ["O", 0.1258, 0.1221, 0.8513], ["O", 0.8335, 0.3255, 0.827], ["O", 0.0022, 0.9846, 0.9589], ["O", 0.4812, 0.3367, 0.9101], ["Ti", 0.7426, 0.4741, 0.8804], ["O", 0.0437, 0.7217, 0.694], ["O", 0.6243, 0.0055, 0.8628], ["O", 0.1958, 0.3597, 0.9588], ["O", 0.2947, 0.1687, 0.9564], ["La", 0.112, 0.6567, 0.835], ["O", 0.5782, 0.774, 0.7067], ["Ti", 0.5879, 0.1515, 0.6756], ["O", 0.6413, 0.365, 0.7971], ["La", 0.6575, 0.4679, 0.7461], ["O", 0.8769, 0.2339, 0.8905], ["O", 0.5589, 0.8236, 0.7623], ["O", 0.974, 0.2901, 0.7409], ["La", 0.1191, 0.5713, 0.7463], ["O", 0.9618, 0.0358, 0.8937], ["O", 0.7151, 0.595, 0.9072], ["Ti", 0.0085, 0.3391, 0.661], ["Ti", 0.151, 0.9919, 0.9404], ["O", 0.2491, 0.0729, 0.8994], ["O", 0.5237, 0.5145, 0.6446], ["O", 0.0799, 0.4826, 0.7969], ["Ti", 0.0896, 0.9675, 0.877], ["O", 0.9777, 0.4636, 0.6433], ["O", 0.7882, 0.4295, 0.9182], ["O", 0.1117, 0.4333, 0.6951], ["O", 0.6534, 0.3279, 0.9628], ["La", 0.0122, 0.6412, 0.9219], ["Ti", 0.0049, 0.8185, 0.6712], ["Ti", 0.4946, 0.9147, 0.8318], ["O", 0.9904, 0.9829, 0.6414], ["La", 0.2919, 0.8325, 0.6736], ["O", 0.2691, 0.3042, 0.6952], ["Ti", 0.0243, 0.2011, 0.8766], ["Ti", 0.6021, 0.6738, 0.8461], ["O", 0.4982, 0.4646, 0.9589], ["Ti", 0.6674, 0.7844, 0.7851], ["O", 0.8759, 0.4695, 0.7339], ["O", 0.1468, 0.5354, 0.906], ["O", 0.4248, 0.328, 0.7481], ["O", 0.3404, 0.6801, 0.6467], ["O", 0.5828, 0.075, 0.8102]]}, "definitions": "The barrier for holes is the channel's valence edge less the insulator's, and that for electrons is the insulator's conduction edge less the channel's. By our own rule, the glass's valence edge passes over one filled level for every 20 anions, which in oxides usually puts it 0.2 to 0.7 eV under the highest, and with nitrogen can put it further. Its conduction edge passes over up to as many empty levels that are spread over fewer than ten atoms.", "run_times": ["r²SCAN and HSE06 on the channel's crystal (4 atoms): 11 s on 16 vCPUs (Intel Xeon).", "melt, quench and vibrations of the glass with PET-MAD, 6 runs (116 atoms): 938 to 2,749 s each on 4 vCPUs (AMD EPYC, Intel Xeon).", "r²SCAN relaxation of the glass in the DFT code, 6 runs (116 atoms): 180 to 1,814 s each on 16 vCPUs (AMD EPYC, Intel Xeon).", "levels of the glass in the DFT code, once with HSE06 and twice with dielectric-dependent PBE0, 6 runs (116 atoms): 400 to 1,444 s each on 16 vCPUs (AMD EPYC, Intel Xeon).", "melt and quench of the insulator on the channel with PET-MAD, 10 runs (293 atoms): 932 to 1,775 s each on 16 vCPUs (AMD EPYC).", "r²SCAN relaxation of the stack in the DFT code, 10 runs (383 atoms): 616 to 1,020 s each on 16 vCPUs (AMD EPYC, Intel Xeon)."]}